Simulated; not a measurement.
{"formula": "Ti2PdZn3", "space_group": "Cmmm", "property": "relaxed structure and formation energy", "method": {"name": "r²SCAN", "program": "dft", "known_error": "On alloys and other crystals with few anions or none in our tests, it missed measured formation enthalpies by 0.05 eV per atom and volumes by 1.5% on average. Its competing phases and elements may have used any of our builds. Put on one zero, their energies agreed within 0.13 meV per atom in nine of ten, but about one magnetic run in fifty ended in another state."}, "notes": ["A learned potential took the relaxation's first steps, and DFT finished it. No distortion of lower symmetry was looked for, except any that an order of spins or orbitals brings, so the crystal may be unstable against one.", "The hull is built from a list of measured and predicted phases of these elements, in the same method. Most of those were relaxed by a learned potential and then loosely by DFT, which in a few left the potential's cell as it was.", "In our tests the cohesive energies of 22 transition metals missed by 0.4 eV per atom on average, and a compound carries its elements' errors in proportion.", "The states at the Fermi level are averaged over about 0.1 eV.", "A label such as Ti1 counts that element's sites, in the structure's order.", "The formation energy is relative to ω-Ti (lower in r²SCAN than its usual form), fcc Pd (ferromagnetic in r²SCAN, unlike the real metal; the moments lower that metal by about 10 meV per Pd atom) and hcp Zn.", "r²SCAN can give a metal moments that are too large, or that the real one lacks, and can choose the wrong order."], "caution": "Some of these results are doubtful; see the notes after them.", "structure": {"cell": {"a": 3.994, "b": 12.12, "c": 7.39}, "sites": [["Ti", "2a", 0, 0, 0], ["Ti", "2d", 0, 0, 0.5], ["Ti", "4i", 0, 0.336, 0], ["Pd", "4j", 0, 0.3414, 0.5], ["Zn", "4l", 0, 0.5, 0.255], ["Zn", "8n", 0, 0.1715, 0.263]], "relaxed_in": "r²SCAN", "before_relaxation": {"source": "a calculated one from the Alexandria database", "space_group": "Cmmm", "cell": {"a": 3.975, "b": 12.039, "c": 7.623}, "sites": [["Ti", "2a", 0, 0, 0], ["Ti", "2d", 0, 0, 0.5], ["Ti", "4i", 0, 0.3354, 0], ["Pd", "4j", 0, 0.3424, 0.5], ["Zn", "4l", 0, 0.5, 0.2518], ["Zn", "8n", 0, 0.1705, 0.2594]]}}, "values": {"formation_energy_eV_per_atom": -0.342, "energy_above_hull_meV_per_atom": 65, "cohesive_energy_eV_per_atom": 3.32, "band_gap_eV": 0.0, "states_at_fermi_level_per_eV_per_atom": 0.42, "unenhanced_sommerfeld_coefficient_mJ_per_K2_per_mol_of_atoms": 0.99, "density_g_per_cm3": 7.4, "volume_Å3_per_atom": 14.9, "magnetic_order": "ferromagnetic", "kind_of_order_is_decided_in_this_method": false, "net_moment_μB_per_formula_unit": 1.32, "dimensions_of_bonding": 3, "is_polar": false, "nearest_neighbours_Å": {"Pd–Zn": 2.64, "Ti–Zn": 2.7}, "neighbours": {"Ti1": "8 Zn (4 at 2.75 and 4 at 2.85 Å) and 4 Ti at 2.82 Å [cuboctahedron]", "Ti2": "8 Zn (4 at 2.70 and 4 at 2.72 Å) and 4 Pd at 2.77 Å [cuboctahedron]", "Ti3": "8 Zn (2 at 2.74, 2 at 2.78 and 4 at 2.79 Å) and 4 Ti (2 at 2.82 and 2 at 2.89 Å) [cuboctahedron]", "Pd": "8 Zn (2 at 2.64, 4 at 2.66 and 2 at 2.70 Å), 2 Ti at 2.77 Å and 2 Pd at 2.98 Å [cuboctahedron]", "Zn1": "2 Pd at 2.64 Å, 6 Ti (2 at 2.70, 2 at 2.74 and 2 at 2.75 Å) and 4 Zn at 2.88 Å [cuboctahedron]", "Zn2": "3 Pd (2 at 2.66 and 1 at 2.70 Å), 5 Ti at 2.72 to 2.85 Å and 4 Zn (2 at 2.76 and 2 at 2.88 Å) [cuboctahedron]"}, "lowest_mixture_of_other_formulas": [{"formula": "TiZn2", "space_group": "P6_3/mmc", "share_of_atoms": 0.5, "formation_energy_eV_per_atom": -0.29, "structure_is_from": "the Materials Project"}, {"formula": "TiPdZn", "space_group": "P6_3/mmc", "share_of_atoms": 0.5, "formation_energy_eV_per_atom": -0.524, "structure_is_by_analogy": true}], "energy_above_that_mixture_meV_per_atom": 65}, "notes_on_the_results": {"notes": ["Another structure of this formula, one from Alexandria in space group Fmmm, lies 11 meV per atom below the crystal. That structure has a formation energy of −0.353 eV per atom and 14.8 Å³ per atom, and is listed with 12 atoms in its primitive cell. On its own mesh of k-points, that structure's gap is zero in r²SCAN.", "The magnetic order is undecided, since the lowest states are too close to rank with confidence."]}, "run_times": {"relaxation_and_ground_state": ["The learned potential PET-MAD, first guess at the structure, which DFT may not use (12 atoms): 8 s on 4 vCPUs (AMD EPYC).", "r²SCAN single point (12 atoms, 48 k-points, spin-polarised): 50 s on 4 vCPUs (Intel Xeon).", "r²SCAN relaxation, 3 runs (spin-polarised): from 52 s (12 atoms, 240 k-points, 7 steps) to 2.8 min (24 atoms, 324 k-points, 6 steps) on 16 vCPUs (Intel Xeon), summing to 4.8 min.", "r²SCAN single point, 7 runs (12 atoms, 192 k-points, light settings): from 16 s to 52 s (spin-polarised) on 4 vCPUs (Intel Xeon), summing to 4.3 min.", "r²SCAN single point, 18 runs (spin-polarised): from 15 s (24 atoms, 96 k-points, light settings) to 87 s (24 atoms, 324 k-points) on 16 vCPUs (Intel Xeon), summing to 12 min.", "r²SCAN single point with band energies (12 atoms, 648 k-points, bands at 204 k-points, spin-polarised): 62 s on 16 vCPUs (Intel Xeon).", "Together these used 5.2 vCPU-hours."]}}